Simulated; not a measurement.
{"formula": "RbPb2Br5", "space_group": "I4/mcm", "property": "an insulator's optical gap, which is its quasiparticle gap less the exciton's binding", "method": {"name": "G₀W₀ with the Bethe–Salpeter equation, starting from the crystal as relaxed in r²SCAN+rVV10", "program": "dft", "as_run": ["Optical gap by G₀W₀ and the Bethe–Salpeter equation, in the DFT code, from r²SCAN's states on its structure from r²SCAN+rVV10. Spin–orbit coupling, phonons and the ions' screening are left out."], "by_quantity": ["optical gap: G₀W₀ and the Bethe–Salpeter equation, for the lowest exciton, which may be dark or indirect; estimated for the indirect exciton, with the direct one at 4.51 eV"], "in_general": "The lowest singlet exciton's binding energy is taken off G₀W₀'s gap from r²SCAN, which copper can make 1 eV too low. Spin–orbit coupling, phonons and the ions' screening are left out. The result missed 45 measured optical gaps above 3 eV by 0.4 eV on average, against HSE06's 0.8. It was 0.3 eV too high in d⁰ and f⁰ oxides under 5 eV, probably partly because our basis is incomplete, and averaged 0.3 too low above 5 eV. The DFT code calculates the quasiparticle levels and solves the equation. Our own scripts extrapolate both in k-points and basis, subtract the binding from the gap, and use the Wannier–Mott formula for an exciton that is too wide.", "caveats": ["No parameter was fitted to measurement, but r²SCAN is G₀W₀'s usual start here because it came nearest to measured gaps in tests, which may have included this crystal."]}, "notes": ["Optical gap by G₀W₀ and the Bethe–Salpeter equation, in the DFT code, from r²SCAN's states on its structure from r²SCAN+rVV10. Spin–orbit coupling, phonons and the ions' screening are left out."], "structure": {"cell": {"a": 8.394, "c": 14.41}, "sites": [["Rb", "4a", 0, 0, 0.25], ["Pb", "8h", 0.1633, 0.6633, 0], ["Br", "4c", 0, 0, 0], ["Br", "16l", 0.1549, 0.6549, 0.3629]], "relaxed_in": "r²SCAN+rVV10", "starting_structure": "a measured one from the Crystallography Open Database"}, "values": {"optical_gap_by_G₀W₀_and_the_Bethe–Salpeter_equation_in_eV": "4.36 (estimated for the indirect exciton, with the direct one at 4.51 eV)", "energy_of_the_lowest_direct_exciton_by_G₀W₀_and_the_Bethe–Salpeter_equation_in_eV": 4.51, "excess_of_the_least_direct_gap_over_the_band_gap_by_G₀W₀_before_the_exciton_in_eV": 0.15, "binding_energy_of_the_exciton_that_the_optical_gap_counts_in_eV": 0.37, "band_gap_by_G₀W₀_before_the_exciton_in_eV": 4.73, "is_found_to_have_a_dark_or_weak_lowest_exciton_with_no_bright_line_within_0.4_eV_(counted_as_no_if_its_brightness_isn't_calculated)": false}, "notes_on_the_results": {"notes": ["Band gap by G₀W₀: 4.73 eV, indirect, from a point near k = (0.56, 0, 0.03) to the zone-boundary point k = (0, 0, 1). The least direct gap is 4.88 eV, at the zone-boundary point k = (0, 0, 1). Here k is in the reciprocal axes of the conventional cell.", "On r²SCAN's bands, all moved by one shift, the equation binds the lowest singlet exciton by 0.38 eV below the least direct gap, with an electronic permittivity of 4.08 in the random-phase approximation, after numerical corrections to the 0.42 and 0.39 eV that meshes of 32 and 72 k-points give. On G₀W₀'s own levels, by a run on a coarse mesh, that becomes 0.37 eV.", "The lowest singlet is dark, with an oscillator strength under 0.0001 per nm³. It sets the optical gap all the same, since it can still absorb a little, by itself or with a phonon. The first bright line lies about 28 meV above it.", "Optical gap: 4.36 eV, with a numerical error of about 0.08 eV. That is an estimate of the indirect exciton's energy. Only the direct exciton is calculated, which lies at 4.51 eV, and the indirect one is taken to be bound as strongly. A compact exciton gains less from an indirect gap, so the real edge may lie somewhat higher. Light makes an indirect exciton only with a phonon, so absorption begins weakly.", "Spin–orbit coupling narrows r²SCAN's gap by 0.61 eV, which isn't included."], "on_the_method": {"caveats": ["Optical gap: 4.36 eV, with a numerical error of about 0.08 eV. That is an estimate of the indirect exciton's energy."], "uncertainty_of_the_calculation": {"optical gap": "0.08 eV"}}}, "run_times": {"this_calculation": ["G₀W₀@r²SCAN quasiparticle energies with their ground state, 3 runs (16 atoms): from 15 s (1 k-point, 1,225 bands, 100 eV screening cutoff) to 81 s (2×2×2 k-mesh, 1,225 bands, 100 eV screening cutoff) on 4 vCPUs, summing to 2.1 min.", "G₀W₀@r²SCAN quasiparticle energies with their ground state, 2 runs (16 atoms): 28 s (1 k-point, 2,581 bands, 165 eV screening cutoff) and 93 s (16 k-points, 1,225 bands, 100 eV screening cutoff) on 16 vCPUs (Intel Xeon).", "G₀W₀@r²SCAN quasiparticle energies with their ground state (16 atoms, 1 k-point, 4,970 bands, 260 eV screening cutoff): 60 s on 60 vCPUs (AMD EPYC).", "r²SCAN+rVV10 single point with band energies (16 atoms, 16 k-points, bands at 2 k-points): 9 s on 4 vCPUs (Intel Xeon).", "r²SCAN single point, 2 runs (16 atoms): 7 s (16 k-points) and 13 s (75 k-points) on 4 vCPUs (AMD EPYC).", "r²SCAN single point with band energies, 3 runs (16 atoms): from 7 s (16 k-points, bands at 31 k-points) to 12 s (75 k-points, bands at 53 k-points) on 16 vCPUs, summing to 28 s.", "r²SCAN single point with band energies, 4 runs (16 atoms): from 7 s (16 k-points, bands at 2 k-points) to 17 s (16 k-points, bands at 26 k-points) on 4 vCPUs, summing to 55 s.", "r²SCAN DFPT permittivity and Born charges with their ground state (16 atoms, 3×3×3 k-mesh, 6×6×6 k-mesh for the field's response in a reduced basis): 3.1 min on 16 vCPUs (Intel Xeon).", "BSE@r²SCAN singlet and triplet excitons with their ground state and RPA screening, 4 runs (16 atoms, 24 valence and 10 conduction bands, 408 empty bands in the screening, 50 eV screening cutoff): from 45 s (16 k-points) to 5.4 min (72 k-points) on 16 vCPUs (Intel Xeon), summing to 9.8 min.", "BSE@r²SCAN singlet and triplet excitons with their ground state and RPA screening (16 atoms, 16 k-points, 40 valence and 47 conduction bands, 1,330 empty bands in the screening, 110 eV screening cutoff): 2.0 min on 32 vCPUs (AMD EPYC).", "BSE@G₀W₀@r²SCAN singlet exciton with its quasiparticle energies and ground state (16 atoms, 32 k-points, 24 valence and 10 conduction bands, 1,153 empty bands in the screening, 100 eV screening cutoff): 30 min on 16 vCPUs (Intel Xeon).", "r²SCAN+SOC single point with band energies (16 atoms, 16 k-points, with a search for the band edges over many further k-points): 23 s on 16 vCPUs (AMD EPYC).", "Together these used 14 vCPU-hours."]}}